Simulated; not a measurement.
{"formula": "C8H13NO7", "space_group": "P-1", "property": "electric field gradients and quadrupole couplings", "method": {"name": "r²SCAN+rVV10", "program": "dft", "known_error": "In our tests on 74 crystals, 83 quadrupole couplings of various elements lay typically 10% from the measured ones, and within 25% four times in five, though small ones can be far off."}, "notes": ["The gradients are for atoms at rest. Vzz is the tensor's principal value of largest size. A coupling is the size of eQVzz/h, for the isotope's tabulated quadrupole moment Q (Stone, IAEA, INDC(NDS)-0833, 2021). A site's number counts its element's sites in the structure's order.", "Our tests had no ²H, and no ¹⁴N in a molecule. Where water or a CH₃, NH₃ or NH₄ group turns, a measured coupling is an average, and can be far smaller.", "The remaining notes are on the crystal's structure and ground state.", "In a crystal of molecules, the gap in r²SCAN+rVV10 was typically 35 to 45% narrower than by G₀W₀ in our tests."], "caution": "Some of these results are doubtful; see the notes after them.", "values": {"sites": {"C1": {"Vzz_1e21_V_per_m2": 0.79, "asymmetry": 0.39}, "C2": {"Vzz_1e21_V_per_m2": 3.65, "asymmetry": 0.33}, "C3": {"Vzz_1e21_V_per_m2": 3.53, "asymmetry": 0.46}, "C4": {"Vzz_1e21_V_per_m2": 3.59, "asymmetry": 0.32}, "C5": {"Vzz_1e21_V_per_m2": 3.62, "asymmetry": 0.53}, "C6": {"Vzz_1e21_V_per_m2": 3.65, "asymmetry": 0.43}, "C7": {"Vzz_1e21_V_per_m2": 3.67, "asymmetry": 0.74}, "C8": {"Vzz_1e21_V_per_m2": 2.93, "asymmetry": 0.58}, "H1": {"Vzz_1e21_V_per_m2": 2.84, "asymmetry": 0.03, "isotope": "2H", "quadrupole_coupling_size_MHz": 0.197, "highest_NQR_line_MHz": 0.149}, "H2": {"Vzz_1e21_V_per_m2": 2.81, "asymmetry": 0.01, "isotope": "2H", "quadrupole_coupling_size_MHz": 0.194, "highest_NQR_line_MHz": 0.147}, "H3": {"Vzz_1e21_V_per_m2": 2.63, "asymmetry": 0.06, "isotope": "2H", "quadrupole_coupling_size_MHz": 0.182, "highest_NQR_line_MHz": 0.139}, "H4": {"Vzz_1e21_V_per_m2": 0.64, "asymmetry": 0.71, "isotope": "2H", "quadrupole_coupling_size_MHz": 0.044, "highest_NQR_line_MHz": 0.041}, "H5": {"Vzz_1e21_V_per_m2": 2.76, "asymmetry": 0.04, "isotope": "2H", "quadrupole_coupling_size_MHz": 0.19, "highest_NQR_line_MHz": 0.145}, "H6": {"Vzz_1e21_V_per_m2": 2.64, "asymmetry": 0.03, "isotope": "2H", "quadrupole_coupling_size_MHz": 0.183, "highest_NQR_line_MHz": 0.138}, "H7": {"Vzz_1e21_V_per_m2": 2.56, "asymmetry": 0.05, "isotope": "2H", "quadrupole_coupling_size_MHz": 0.177, "highest_NQR_line_MHz": 0.135}, "H8": {"Vzz_1e21_V_per_m2": 2.57, "asymmetry": 0.05, "isotope": "2H", "quadrupole_coupling_size_MHz": 0.178, "highest_NQR_line_MHz": 0.136}, "H9": {"Vzz_1e21_V_per_m2": 1.87, "asymmetry": 0.18, "isotope": "2H", "quadrupole_coupling_size_MHz": 0.129, "highest_NQR_line_MHz": 0.102}, "H10": {"Vzz_1e21_V_per_m2": 3.33, "asymmetry": 0.17, "isotope": "2H", "quadrupole_coupling_size_MHz": 0.23, "highest_NQR_line_MHz": 0.182}, "H11": {"Vzz_1e21_V_per_m2": 2.85, "asymmetry": 0.06, "isotope": "2H", "quadrupole_coupling_size_MHz": 0.197, "highest_NQR_line_MHz": 0.15}, "H12": {"Vzz_1e21_V_per_m2": 2.62, "asymmetry": 0.07, "isotope": "2H", "quadrupole_coupling_size_MHz": 0.181, "highest_NQR_line_MHz": 0.139}, "H13": {"Vzz_1e21_V_per_m2": 2.72, "asymmetry": 0.03, "isotope": "2H", "quadrupole_coupling_size_MHz": 0.188, "highest_NQR_line_MHz": 0.143}, "O1": {"Vzz_1e21_V_per_m2": -11.9, "asymmetry": 0.61, "isotope": "17O", "quadrupole_coupling_size_MHz": 7.37, "highest_NQR_line_MHz": 2.08}, "O2": {"Vzz_1e21_V_per_m2": 10.1, "asymmetry": 0.95, "isotope": "17O", "quadrupole_coupling_size_MHz": 6.28, "highest_NQR_line_MHz": 1.68}, "O3": {"Vzz_1e21_V_per_m2": 11.1, "asymmetry": 0.32, "isotope": "17O", "quadrupole_coupling_size_MHz": 6.84, "highest_NQR_line_MHz": 2.01}, "O4": {"Vzz_1e21_V_per_m2": -15.9, "asymmetry": 0.97, "isotope": "17O", "quadrupole_coupling_size_MHz": 9.82, "highest_NQR_line_MHz": 2.61}, "O5": {"Vzz_1e21_V_per_m2": -15.2, "asymmetry": 0.03, "isotope": "17O", "quadrupole_coupling_size_MHz": 9.43, "highest_NQR_line_MHz": 2.83}, "O6": {"Vzz_1e21_V_per_m2": 12.0, "asymmetry": 0.18, "isotope": "17O", "quadrupole_coupling_size_MHz": 7.4, "highest_NQR_line_MHz": 2.21}, "O7": {"Vzz_1e21_V_per_m2": -13.5, "asymmetry": 0.34, "isotope": "17O", "quadrupole_coupling_size_MHz": 8.35, "highest_NQR_line_MHz": 2.45}, "N": {"Vzz_1e21_V_per_m2": 2.83, "asymmetry": 0.06, "Vzz_axis": "towards a neighbouring C", "isotope": "14N", "quadrupole_coupling_size_MHz": 1.4, "highest_NQR_line_MHz": 1.07}}}, "structure": {"cell": {"a": 5.772, "b": 8.188, "c": 10.567, "alpha": 97.11, "beta": 105.73, "gamma": 90.84}, "sites": [["C", "2i", 0.0087, 0.2245, 0.0651], ["C", "2i", 0.1014, 0.8115, 0.5519], ["C", "2i", 0.2506, 0.3186, 0.1029], ["C", "2i", 0.2966, 0.4308, 0.2346], ["C", "2i", 0.3608, 0.1172, 0.7739], ["C", "2i", 0.3564, 0.877, 0.5929], ["C", "2i", 0.4367, 0.5179, 0.7049], ["C", "2i", 0.4623, 0.0034, 0.6847], ["H", "2i", 0.0011, 0.8529, 0.8594], ["H", "2i", 0.0144, 0.854, 0.0289], ["H", "2i", -0.0056, 0.5607, 0.1447], ["H", "2i", 0.0455, -0.0028, 0.6955], ["H", "2i", 0.1396, 0.6931, 0.9448], ["H", "2i", 0.1248, 0.6315, 0.3055], ["H", "2i", 0.2351, 0.3671, 0.3057], ["H", "2i", 0.2556, 0.6693, 0.1864], ["H", "2i", 0.2191, 0.3644, 0.5736], ["H", "2i", 0.3696, 0.3645, 0.953], ["H", "2i", 0.3472, 0.9699, 0.3016], ["H", "2i", 0.3966, 0.2331, 0.1148], ["H", "2i", 0.4685, 0.8108, 0.5384], ["O", "2i", 0.0473, 0.6926, 0.4602], ["O", "2i", 0.0525, 0.1257, 0.3927], ["O", "2i", 0.1355, 0.1027, 0.77], ["O", "2i", 0.2679, 0.4198, 0.0043], ["O", "2i", 0.2776, 0.5842, 0.7441], ["O", "2i", 0.4006, 0.3974, 0.6057], ["O", "2i", 0.4979, 0.2262, 0.8516], ["N", "2i", 0.1573, 0.5829, 0.2172]], "relaxed_in": "r²SCAN+rVV10", "starting_structure": "a measured one from the Crystallography Open Database"}, "ground_state": {"method": "r²SCAN+rVV10", "program": "dft", "energy_above_hull_meV_per_atom": 161, "magnetic_order": "none"}, "notes_on_the_results": {"notes": ["By Löwdin's projections, N's p orbital along the axis of Vzz holds 1.26 electrons, and the two across it 1.42 each on average. These counts move charge from anions to cations, so they compare only between sites with like neighbours, and to about 0.03 electron. In our tests an imbalance of under 0.2 electron followed the gradient poorly.", "Where the asymmetry is near 1, Vzz's sign and axis say little."]}, "run_times": {"this_property": ["r²SCAN+rVV10 single point with electric field gradients (58 atoms, 84 k-points): 24 s on 16 vCPUs (AMD EPYC).", "r²SCAN+rVV10 single point (58 atoms, 84 k-points): 33 s on 16 vCPUs (AMD EPYC).", "Together these used 15 vCPU-minutes."]}}